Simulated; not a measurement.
{"formula": "PrCo2Ga", "space_group": "P2/m", "property": "Bader charges", "method": {"name": "r²SCAN, with Bader's analysis of the density", "program": "our DFT code", "known_error": "In our tests on ten compounds of lanthanides with 4f in the core, our DFT code's charge on the lanthanide was 0.03 to 0.08 e higher than VASP's, and no other element's differed by more."}, "notes": ["Sites are numbered by element in the order of the structure's list, and are given only where an element's atoms differ by 0.05 e or more.", "A Bader charge is not an oxidation state: in a salt it's usually smaller, and in an alloy it also counts how the atoms share the space.", "Our own script averages the atoms' charges, and gives any maximum of the density on a bond between two like atoms of a non-metal or metalloid to those atoms.", "Electrons between the atoms, as in an electride, count as an atom's unless the density has a maximum there.", "The remaining notes are on the crystal's structure and ground state.", "Pr is calculated as trivalent, with its 4f electrons held in the core, so their moment and levels are left out. Its PAW file is pslibrary's, regenerated with an added f projector that was set by agreement with VASP.", "r²SCAN puts the magnetic metals Cr, Fe and Co too low in energy beside many of their compounds, so one that has been made can seem unstable, most of all where that element is among its competing phases.", "r²SCAN can give a metal moments that are too large, or that the real one lacks, and can choose the wrong order."], "caution": "The crystal's structure or ground state is in some doubt; see the notes after the results.", "structure": {"cell": {"a": 5.472, "b": 3.69, "c": 7.045, "beta": 91.47}, "sites": [["Pr", "2m", 0.2449, 0, 0.6758], ["Co", "1b", 0, 0.5, 0], ["Co", "1e", 0.5, 0.5, 0], ["Co", "2n", 0.3123, 0.5, 0.3401], ["Ga", "2m", 0.2533, 0, 0.1225]], "relaxed_in": "r²SCAN", "starting_structure": "a calculated one from the Materials Project"}, "values": {"mean_charges_e": {"Pr": 1.33, "Co": -0.53, "Ga": -0.28}, "charges_of_unlike_sites_e": {"Co1": -0.31, "Co2": -0.39, "Co3": -0.71}, "mean_basin_volumes_Å3": {"Pr": 21.2, "Co": 17.2, "Ga": 15.6}}, "ground_state": {"method": "r²SCAN", "program": "our DFT code", "energy_above_hull_meV_per_atom": 236, "magnetic_order_without_4f_moments": "ferrimagnetic"}, "notes_on_the_results": {"notes": ["The remaining notes are on the crystal's structure and ground state.", "The crystal's relaxation began in space group Pmma with 8 atoms in the primitive cell, and didn't keep that symmetry.", "Against the structure on which the magnetic orders were first compared, the lowest one's relaxation strains the crystal by up to 3.8% and shifts atoms by up to 0.33 Å."]}, "run_times": {"this_property": ["Our DFT code, r²SCAN single point with Bader charges (8 atoms, 630 k-points, spin-polarised): 63 s on 16 vCPUs (AMD EPYC)."]}}